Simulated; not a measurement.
{"formula": "Ag5SbS4Br2", "space_group": "Amm2", "property": "spin–orbit splittings at the band edges", "method": {"name": "r²SCAN with spin–orbit coupling", "program": "dft", "known_error": "In our tests on 11 semiconductors with no atom heavier than tellurium, r²SCAN's split-off energies were typically 5% under the measured ones (in Carrier and Wei, arXiv:cond-mat/0403409), while its gaps are usually too narrow, and its spin splittings have had only one test against measurement (Sakano et al., arXiv:1205.3005)."}, "notes": ["The bands, and so the gap, were made self-consistent with spin–orbit coupling, with no atom moved.", "Coordinates of k are in the reciprocal axes of the conventional cell.", "The remaining notes are on the crystal's structure and ground state.", "r²SCAN puts Cu's and Ag's filled d levels too high, so such a compound's gap is typically 0.6 to 1.1 eV too narrow, and can close."], "caution": "Some of these results are doubtful; see the notes after them.", "values": {"r²SCAN_gap_without_the_coupling_eV": 0.97, "r²SCAN_gap_with_the_coupling_eV": 0.95, "valence_top_at": "near k = (0.04, 1, 0.15)", "conduction_bottom_at": "Γ", "valence_spin_splitting_meV": 9, "conduction_spin_splitting_meV": 0, "conduction_spin_splitting_coefficient_α_eV_Å": 0.16}, "structure": {"cell": {"a": 7.771, "b": 11.672, "c": 6.377}, "sites": [["Ag", "2a", 0, 0, 0], ["Ag", "8f", 0.2784, 0.1928, 0.435], ["Sb", "2b", 0.5, 0, 0.028], ["S", "4c", 0.2533, 0, 0.2478], ["S", "4e", 0.5, 0.1649, 0.8086], ["Br", "4d", 0, 0.1685, 0.6975]], "relaxed_in": "r²SCAN", "starting_structure": "a calculated one, made by putting other elements into a structure from the Materials Project or the Crystallography Open Database and relaxing it with the learned potential PET-OMat"}, "ground_state": {"method": "r²SCAN", "program": "dft", "energy_above_hull_meV_per_atom": 7, "magnetic_order": "none"}, "notes_on_the_results": {"notes": ["r²SCAN's gap with the coupling, 0.95 eV, is well under HSE06's with spin–orbit coupling, 1.64, which can make the spin splittings many times too large.", "Without the coupling, neither edge is a threefold level that lies clear of the other bands, so no split-off energy is given.", "Spins at the valence edge: the band's two branches lie 9.0 meV apart. The edge lies 0.154 Å⁻¹ from the zone-boundary point k = (0, 1, 0), where time reversal makes them meet, and 9.4 meV higher than the band there. That is more than the splitting, so the edge has been moved by something else, and no linear coefficient describes it. Close to that point the band's branches part by 2αk, with α of 0.13 eV Å along [1 0 0], 0.11 along [0 1 0], and next to nothing at right angles to both, which doesn't count as the edge's.", "Spins at the conduction edge: the band's two branches lie within 1 meV of each other. Near Γ they part by 2αk, with a linear coefficient α of 0.16 eV Å along [0 1 0] and next to nothing across it. The spins keep mostly to one axis, along [1 0 0]. Their component along it makes up 97% of their squared length, with each direction of k weighted by its splitting squared. Rashba's pattern makes up 66% of the spins' squared length, with the same weights."]}, "run_times": {"this_property": ["r²SCAN+SOC single point with band energies (12 atoms, 72 k-points, with a search for the band edges over many further k-points): 90 s on 16 vCPUs (Intel Xeon)."]}}